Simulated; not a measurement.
{"formula": "PbVSbO6", "space_group": "P312", "property": "point defect", "of": {"defect": "Pb vacancy"}, "method": {"name": "HSE06 supercell at one k-point, with the atoms held where r²SCAN left them after a search in PBEsol, and corrected for its size", "program": "VASP 6.6.1, with our DFT code for the band gap and the permittivities, and pydefect 0.10.1 for the correction"}, "notes": ["Charges from +2 to −2 were calculated, in a supercell of 72 atoms whose images lie 10.4 Å apart. There, at one mean-value k-point, away from Γ, VASP relaxed 18 defect structures with PBEsol, and then, with r²SCAN, the best at each charge that the defect held. A relaxation stops, often at its first step in the second functional, once it is predicted to gain under 4 meV more in the first or 8 meV in the second, and that gain is counted. One that runs out of steps may have up to 50 meV left. The size correction (after Kumagai and Oba) uses a static permittivity taken as 36 to over 200 by axis. In our DFT code's perturbation theory with r²SCAN a polar vibration is imaginary, at 93i cm⁻¹, so the crystal has no static permittivity of its own, and that vibration is taken as real and very soft.", "At a charge of 0 or above, the vacancy's holes can bond the anions around it in many ways. So further starting structures brought those anions together, or moved one towards the empty site. The most promising new structures, if any, were also relaxed in r²SCAN, and count where it finds them clearly lower. A still lower one isn't ruled out."], "caution": "Some of these results are doubtful; see the notes after them.", "values": {"host_band_gap_eV": 1.61, "stable_charges": [2, -2], "transition_levels": [{"charges": "+2/-2", "above_valence_band_eV": 0.3, "below_conduction_band_eV": 1.31}]}, "structure": {"cell": {"a": 5.18, "c": 5.3}, "sites": [["Pb", "1a", 0, 0, 0], ["V", "1d", "1/3", "2/3", 0.5], ["Sb", "1f", "2/3", "1/3", 0.5], ["O", "6l", 0.0142, 0.3948, 0.7035]], "relaxed_in": "r²SCAN", "starting_structure": "a calculated one from the Alexandria database"}, "ground_state": {"method": "r²SCAN", "program": "our DFT code", "energy_above_hull_meV_per_atom": 75, "magnetic_order": "none"}, "notes_on_the_results": {"notes": ["The perfect crystal gains by a distortion that a defect or a carrier set off in another calculation, so it is probably unstable at 0 K, and these numbers are for the undistorted form.", "VASP then ran HSE06 on four of the defect's structures and on the perfect cell, with the atoms held. Those are the states that were stable in r²SCAN or might become so, and the hybrid hasn't tested any other charge. The valence-band top is the perfect cell's highest level, moved by r²SCAN's step from its k-point to the true top, and the gap of 1.6 eV is HSE06's by our DFT code. These values leave out spin–orbit coupling, which narrows the ground state's gap by 0.02 eV.", "As the Fermi level rises through the gap, the defect's charge goes from +2 to −2. (+2/−2) lies 0.30 eV above the valence-band top and 1.31 eV below the conduction-band bottom. It takes more than one electron at once (negative U), and there the charge +1 lies 0.92 eV higher, 0 lies 0.34 eV higher and −1 lies 0.29 eV higher by a hydrogen-like estimate.", "Counting from the valence-band top, the study from r²SCAN's energies, in the same gap, has (+2/−2) unsettled at 0.33 eV.", "At a charge of −2, its 6 nearest O (at first 2.55 Å away) move about 0.05 Å outwards. At a charge of +2, its 6 nearest O (at first 2.55 Å away) move about 0.15 Å outwards.", "At a charge of 0, HSE06 leaves a force of 0.7 eV/Å, net of any in the perfect cell, on an atom of a localised state that misses being stable by 0.34 eV, so that state might gain up to some tenths of an eV by relaxing.", "The remaining notes are on the crystal's structure and ground state.", "At its size, the gap in r²SCAN is typically 20 to 40% too narrow, by our tests, and can be under half the real one."], "on_the_method": {"known_error": "This sort of defect wasn't checked systematically, but donors' levels deeper than 0.1 eV were 0.3 eV from measured ones on average, and anion vacancies' 0.5 eV."}}, "run_times": {"this_property": ["Our DFT code, r²SCAN single point (9 atoms, 81 k-points): 8 s on 4 vCPUs (Intel Xeon).", "Our DFT code, HSE06 single point with band energies (9 atoms, 135 k-points, bands at 4 k-points): 71 s on 16 vCPUs (AMD EPYC).", "Our DFT code, r²SCAN single point with band energies (9 atoms, 6×6×6 k-mesh, bands at 4 k-points): 6 s on 4 vCPUs (Intel Xeon).", "Our DFT code, r²SCAN DFPT Γ-point phonons, permittivity and Born charges with their ground state (9 atoms, 7×7×7 k-mesh, further k-points of its own for the field's response): 28 s on 16 vCPUs (AMD EPYC).", "pydefect, finite-size charge corrections, 19 runs: 2 to 4 s each on 4 vCPUs, summing to 48 s.", "Its runs, timed or not, include those on the perfect crystal, and the semilocal search for the defect's structures."]}}